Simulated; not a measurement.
{"formula": "Na2HoPuTe4", "space_group": "P2/m", "property": "refractive index and optical absorption", "method": {"name": "r²SCAN+rVV10 by independent particles, moved to HSE06's gap, without excitons, local fields, phonons or spin–orbit coupling", "program": "our DFT code", "known_error": "We have no test on magnets or with 4f electrons held in the core, and in our tests on 54 other crystals with direct gaps over 1.2 eV, it missed the refractive index measured below the gap by 3% on average."}, "notes": ["Spin–orbit coupling, which is left out, splits a partly filled f shell, and may change the gap and this spectrum markedly.", "The onsets share the error of HSE06's gap. We have no test on such magnets, and in our tests on four magnetic dioxides of actinides HSE06 missed the measured gap by 0.3 eV on average.", "The remaining notes are on the crystal's structure and ground state.", "Ho is calculated as trivalent, with its 4f electrons held in the core, so their moment and levels are left out. Its PAW file is pslibrary's, regenerated with an added f projector that was set by agreement with VASP.", "A partly filled 5f shell has several states in r²SCAN, and a calculation can end in one that is up to 0.1 eV per atom above the lowest, with another gap and another ranking of the magnetic orders.", "Spin–orbit coupling, which is left out, splits the 5f bands of plutonium, and may change the band gap markedly.", "With moments on an open 5f shell, the gap in r²SCAN+rVV10 was typically one to two thirds of HSE06's in our tests, both without spin–orbit coupling, which may narrow them.", "r²SCAN+rVV10 can choose the wrong magnetic order, or give one to a crystal that really has none."], "caution": "Some of these results are doubtful; see the notes after them.", "structure": {"cell": {"a": 7.725, "b": 4.429, "c": 7.812, "beta": 109.07}, "sites": [["Na", "1a", 0, 0, 0], ["Na", "1e", 0.5, 0.5, 0], ["Ho", "1f", 0, 0.5, 0.5], ["Pu", "1g", 0.5, 0, 0.5], ["Te", "2m", 0.2387, 0, 0.7354], ["Te", "2n", 0.2474, 0.5, 0.262]], "relaxed_in": "r²SCAN+rVV10", "starting_structure": "a calculated one from the Alexandria database"}, "values": {"refractive_index_at_long_wavelengths": 2.57, "electronic_permittivity": 6.63, "refractive_index_at_589_nm": 2.82, "refractive_index_at_589_nm_by_polarisation": {"nearly perpendicular to the ab plane": 2.65, "along b": 2.86, "at 4° from a": 2.95}, "birefringence_at_long_wavelengths": 0.22, "birefringence_at_589_nm": 0.3, "abbe_number": null, "onset_of_direct_absorption_at_1_per_μm_eV": 1.83, "onset_above_band_gap_eV": 0.07, "onset_of_direct_absorption_at_10_per_μm_eV": 2.6, "direct_absorption_at_589_nm_per_μm": 4.1, "efficiency_of_an_ideal_solar_cell_0.5_μm_thick_by_direct_absorption_percent": 24.1}, "ground_state": {"method": "r²SCAN+rVV10", "program": "our DFT code", "energy_above_hull_meV_per_atom": 1, "magnetic_order_without_4f_moments": "antiferromagnetic"}, "notes_on_the_results": {"notes": ["Every transition is moved up by 0.87 eV, which makes the least direct gap 1.76 eV, as in HSE06. That is also its band gap.", "The transition across r²SCAN+rVV10's least direct gap is forbidden or nearly so: its Kane energy 2|p|²/m is under 0.01 eV. The first transition at that point whose mean Kane energy is 1 eV or more lies 1.60 eV higher.", "Some polarisation reaches 1 per μm at 1.80 eV, and at 2.17 eV all of them do, a spread of 0.37 eV. The first polarisation lies at 17° from a and the last at 11° from c, 42° apart. In between, the strongest absorption falls back to 1.6 per μm, at 1.90 eV.", "Up to 9 eV, the mean ε₂, smoothed by 0.1 eV, has peaks of 7.7 at 4.1 eV and 9.7 at 6.4 eV.", "Light of 589 nm lies above the direct gap, so the index there is the real part of a complex one, which we haven't tested and which can change fast with the wavelength. The mean index rises by 0.2744 from 656 to 486 nm, for an Abbe number of 6.6, which doesn't count, since the crystal absorbs at or near those wavelengths.", "Sunlight (AM1.5G) offers 20.7 mA/cm² above the band gap of 1.76 eV, of which a film 500 nm thick on a mirror, with no reflection at its front, absorbs 17.9. With only the radiative loss of a perfect absorber with that gap, a film's efficiency would be 24.1%.", "In a magnet one shift for all transitions is crude, and those within an ion's own shell, which colour many such crystals, are missing. With Pu, spin–orbit coupling could lower the edge by anything from almost nothing to about 1.2 eV, and no value from this spectrum is corrected for that. If p, d or f levels of Pu and Te form a band edge, spin–orbit coupling mixes them, which can brighten a weak or forbidden transition, though not one that parity forbids, and can shrink the spread between polarisations. The 4f electrons of Ho are held in the core, so every transition from or to them is missing, and the real crystal can absorb light below these onsets. r²SCAN+rVV10 misplaces the f levels of Pu, so the transitions from or to them are unreliable.", "The remaining notes are on the crystal's structure and ground state.", "The ground state's moments on plutonium are the spins alone, without the orbital moments that spin–orbit coupling brings. The real moments on plutonium, and their order, may be quite different, or they may vanish."]}, "run_times": {"this_property": ["Our DFT code, HSE06 single point with band energies (16 atoms, 16 k-points, bands at 5 k-points, spin-polarised): 37 min on 16 vCPUs (Intel Xeon).", "Our DFT code, HSE06 single point with band energies (16 atoms, 16 k-points, bands at 5 k-points, spin-polarised): 6.9 min on 32 vCPUs (Intel Xeon).", "Our DFT code, PBEsol+U single point, 2 runs (16 atoms, 9 k-points, spin-polarised): 25 s to 1.8 min each on 4 vCPUs (Intel Xeon).", "Our DFT code, PBEsol+U search for the lowest filling of the orbitals (16 atoms, 9 k-points, spin-polarised, light settings): 2.5 min on 4 vCPUs (Intel Xeon).", "Our DFT code, r²SCAN+rVV10 single point with independent-particle optics, 2 runs (16 atoms, 72 k-points, spin-polarised): 2.2 min (1 k-point for the optics, 60 empty bands) and 29 min (122 empty bands, k·p interpolation between the k-points) on 16 vCPUs (Intel Xeon).", "Together these used 22 vCPU-hours."]}}